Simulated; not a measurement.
{"title": "On amorphous SiO₂ with 1.4 free OH per nm², one Si atom takes 3 SCH₃", "sort": "removal by an acid", "process": "A model of a step in thermal atomic layer etching. Materials and reagents are varied systematically, so this pair needn't be a known or workable etch.", "surface": "amorphous SiO₂ with 1.4 free OH per nm². The reacting atom is one of the top Si atoms, chosen for its low coordination. It starts with 4 O as neighbours.", "notation": "Each energy is that of its equation's right side less the left, so it's negative where energy is released. What isn't in square brackets is a gas.", "series": [{"series": "On oxides, a metal atom takes 3 SCH₃", "what_changes": "the surface", "here": "amorphous SiO₂ with 1.4 free OH per nm²"}, {"series": "On amorphous SiO₂ with 1.4 free OH per nm², one Si atom takes 3 of an anionic ligand", "what_changes": "the ligand", "here": "SCH₃"}, {"series": "On amorphous SiO₂ with 1.4 free OH per nm², one Si atom takes one SCH₃ after another", "what_changes": "their number", "here": 3}], "method": {"slab": "The slab was cut from a glass that the learned potential PET-MAD-S 1.6 quenched from the melt, and that r²SCAN+rVV10 relaxed to zero stress. Its lower part is held, and the cut bonds there are capped with H or OH. That potential chose which silanols to condense, and annealed the top, and r²SCAN+rVV10 then chose among several forms. For this record DFT relaxed all but the 34 held atoms of the slab's 95 (Si₂₉H₈O₅₈), in a periodic cell of 12.05 by 12.04 Å at 91° (1.45 nm²) that is 30 Å high.", "dft": "Plane-wave PAW DFT in our DFT code, with a cutoff of 570 eV (around which the plane waves fade out), the Γ point alone, Gaussian smearing of 0.02 eV and a dipole correction. Each gas is one molecule in a box, at the same cutoff. Structures were converged on r²SCAN+rVV10's own forces, to 0.03 eV/Å unless a doubt says otherwise, by our optimiser, in which a learned potential only chooses the next point. Each energy is then a single point with a search for lower electronic states, magnetic ones included. The values in HSE06-D3(BJ), rev-vdW-DF2, RPBE and ωB97M-V are such single points on r²SCAN+rVV10's structures, and not those methods' own minima or saddles. RPBE has no dispersion term, so can put a state that dispersion binds, as it does a large adsorbed molecule, far too high.", "search": "Each changed surface was searched with the potential PET-MAD-S 1.6, learned from r²SCAN without spin, with D3(BJ) added, in 432 to 480 relaxations from random starts, short hot dynamics, ligands placed anew, hops of anions and hops of protons. Only forms in which every ligand is whole and bonded to the reacting atom, and no other metal atom has moved by over 1.6 Å, were counted. None was counted in which a bridge between two other Si has opened. Those counts include a deeper search, from new starts and with more moves of anions, for the surface with 2 SCH₃ on its Si atom and 2 H on its O atoms and the surface with 3 SCH₃ on its Si atom and 3 H on its O atoms. More starts were then made from these states' forms and their relatives' (with other ligands, or more or fewer, on this slab or a like one), and most were first relaxed and ranked with a second learned potential. Such a start led DFT to the given form of [the surface with 2 SCH₃ on its Si atom and 2 H on its O atoms] and [the surface with 3 SCH₃ on its Si atom and 3 H on its O atoms]. This record's counts and times leave out that ranking, and the starts that weren't kept. Molecules' shapes and spins were searched with the learned potential OrbMol-v2. DFT relaxed the lowest one or few of each, and its own lowest is given. A lower form may exist."}, "known_errors": ["This sort missed our check against whether acetylacetone etches oxide powders continuously, a little or not at all, which tests only an order. Over 9 cases, the energy of an atom's whole removal from one flat face in r²SCAN+rVV10 put 7 of 20 like pairs (35%) in the measured order, where the mark was 75% and chance gives 50%. So these energies alone don't tell which oxides an acid etches. No other acid was tested. Split afterwards, 4 of 6 pairs of one valence were right, but only 3 of the other 14. The likely reason is that these energies lack the entropy of the gas that is used up, and so favour a metal that takes more ligands.", "A search with twice the effort and another seed led DFT to a form of one of the changed surfaces over 0.1 eV lower in 11 of 46 repeated cases (by up to 1.33 eV). Those repeats were made without any deeper search. On halides, slabs with 1.5 to 2.1 times the atoms changed 12 cases' energies by 0.076 eV on average (2.1% of their mean size), and by at most 0.22. VASP, on the same structures and where it found the same total moments, changed 26 cases' energies by 0.035 eV on average (1.3% of their mean size), and by at most 0.18. A finer k-mesh changed 24 cases' energies by 0.007 eV on average (0.2% of their mean size), and by at most 0.08.", "With two or more ligands on the atom, one search alone can miss a far lower form. ", "Molecules and crystals passed our check of the changes between like cases, against measured or tabulated enthalpies, which include the vibrations that these energies lack. r²SCAN+rVV10's mean errors, with their shares of the enthalpies' mean size, were 0.17 eV (5%) for 19 sublimations of halides, 0.10 eV (9%) for 13 gaseous dimers and adducts, 0.31 eV (33%) for 9 gas reactions that each exchange two to four F for Cl (half of it from InF₃ alone) and 0.33 eV (35%) for 4 reactions that form gaseous acetylacetonates. In the first two groups its values mostly lie above the enthalpies. On r²SCAN+rVV10's structures the four shares were 4, 8, 50 and 52% in HSE06-D3(BJ); 11, 10, 39 and 46% in rev-vdW-DF2; 43, 42, 41 and 53% in RPBE; 4, 5, 35 and 24% in ωB97M-V.", "Energies are electronic ones, extrapolated to no smearing, with no zero-point, thermal or entropy terms and no spin–orbit coupling. They hold for this slab and coverage, and the slab's size wasn't varied for this case.", "These are differences between minima. No barrier was calculated, nor any decomposition of the ligands, and each gas is the one written molecule, though some would condense or form larger ones."], "doubts": ["This is one patch of 1.5 nm² of one glass, whose sites differ from each other and from other patches'. It has strained small rings, and hollows about 5 Å deep. Its two silanols are a vicinal pair, with no hydrogen bond. One top Si is strongly flattened, and may be unusually reactive.", "The reacting Si is in a strained three-membered ring, so it's probably more reactive than most of a silica surface."], "values": [{"quantity": "energy to take up the last ligand from its acid", "definition": "[the surface with 2 SCH₃ on its Si atom and 2 H on its O atoms] + CH₃SH → [the surface with 3 SCH₃ on its Si atom and 3 H on its O atoms]", "eV": {"r²SCAN+rVV10": -0.68, "HSE06-D3(BJ)": -0.74, "rev-vdW-DF2": -0.7, "RPBE": -0.68, "ωB97M-V": -0.57}, "agreement": "The 4 methods with dispersion agree on the sign, and span 0.17 eV, or 25% of r²SCAN+rVV10's value. RPBE, without dispersion, has the same sign as r²SCAN+rVV10."}], "notes": ["In the search for the surface with 2 SCH₃ on its Si atom and 2 H on its O atoms, the learned potential met a form 0.85 eV below the given one, in which a bridge between two other Si had opened, and which DFT didn't calculate. That form was passed over, so the state may be metastable.", "With 2 SCH₃, 1 of the surface's own O has changed site. That state's energy includes this, on which the methods can differ much.", "In the search for the surface with 3 SCH₃ on its Si atom and 3 H on its O atoms, the learned potential met a form 1.08 eV below the given one, in which a ligand was no longer bonded to the reacting atom, and which DFT didn't calculate. That form was passed over, so the state may be metastable.", "With 3 SCH₃, 1 of the surface's own O has changed site. That state's energy includes this, on which the methods can differ much.", "With 3 SCH₃, the Si atom has moved 3.0 Å from its site, and is already partly removed."], "states": {"about": "All of these are r²SCAN+rVV10's, unless a key names another method. An atom's number is its place in the cell, and a bonded neighbour is any atom within about 1.3 times the sum of the covalent radii. A slab's gap and edges are those of the whole thin slab at its k-points, surface states and underside included, so they aren't the material's own. The dipole is the whole cell's, and is positive where its positive end is on top. Numbers differ from state to state. Positions are those of the reacting atom, its ligands and their bonded neighbours, or of the atoms around a vacancy, with the vacuum along +z.", "each": [{"state": "the starting surface", "formula": "Si₂₉H₈O₅₈", "bonded_neighbours_Å": {"Si79": "O94 1.62, O70 1.62, O68 1.65, O80 1.67"}, "bonds_that_tie_it_to_the_surface_Å": {"Si79": [1.62, 1.65, 1.67]}, "bader_charges_e": {"Si79": 3.34}, "gap_eV": {"r²SCAN+rVV10": 5.78, "HSE06-D3(BJ)": 6.88}, "band_edges_from_the_vacuum_eV": {"r²SCAN+rVV10": {"highest_filled": -7.85, "lowest_empty": -2.07}, "HSE06-D3(BJ)": {"highest_filled": -8.77, "lowest_empty": -1.89}}, "dipole_e_Å": -0.31, "positions_Å": "O68 11.74 6.12 13.35; O70 9.80 6.16 15.10; Si79 11.40 6.35 14.95; O80 12.15 7.78 15.38; O94 12.05 5.18 15.87"}, {"state": "the surface with 2 SCH₃ on its Si atom and 2 H on its O atoms", "formula": "Si₂₉C₂H₁₆S₂O₅₈", "other_starts_relaxed_by_dft_lie_higher_by_eV": [0.23, 0.3, 0.32, 0.38], "bonded_neighbours_Å": {"Si79": "O70 1.60, O68 1.63, S98 2.13, S103 2.16", "H96": "O94 0.99", "H97": "O94 0.97"}, "bonds_that_tie_it_to_the_surface_Å": {"Si79": [1.6, 1.63]}, "ligands'_bonds_to_metal_atoms_Å": ["SCH₃: S98–Si79 2.13", "SCH₃: S103–Si79 2.16"], "rise_from_its_starting_place_Å": -0.13, "bader_charges_e": {"Si79": 3.08, "S98": -0.77, "S103": -0.74, "sum over the ligands": -1.34}, "gap_eV": {"r²SCAN+rVV10": 4.98, "HSE06-D3(BJ)": 5.68}, "dipole_e_Å": 0.17}, {"state": "the surface with 3 SCH₃ on its Si atom and 3 H on its O atoms", "formula": "Si₂₉C₃H₂₀S₃O₅₈", "other_starts_relaxed_by_dft_lie_higher_by_eV": [0.44, 0.71, 0.92, 0.99, 1.0], "bonded_neighbours_Å": {"Si79": "O70 1.62, S104 2.11, S109 2.13, S99 2.15", "H96": "O94 1.01", "H97": "O94 0.97", "H98": "O68 0.96"}, "bonds_that_tie_it_to_the_surface_Å": {"Si79": [1.62]}, "ligands'_bonds_to_metal_atoms_Å": ["SCH₃: S99–Si79 2.15", "SCH₃: S104–Si79 2.11", "SCH₃: S109–Si79 2.13"], "rise_from_its_starting_place_Å": 1.96, "bader_charges_e": {"Si79": 2.92, "S99": -0.76, "S104": -0.76, "S109": -0.73, "sum over the ligands": -1.97}, "gap_eV": {"r²SCAN+rVV10": 4.77, "HSE06-D3(BJ)": 5.52}, "band_edges_from_the_vacuum_eV": {"r²SCAN+rVV10": {"highest_filled": -6.13, "lowest_empty": -1.36}, "HSE06-D3(BJ)": {"highest_filled": -6.69, "lowest_empty": -1.17}}, "dipole_e_Å": 0.22, "positions_Å": "O68 11.39 6.05 12.71; O70 9.06 5.38 15.47; Si79 9.63 4.92 16.91; O94 10.00 0.66 15.99; H96 10.27 1.59 16.28; H97 10.76 0.06 16.05; H98 10.83 6.81 12.52; S99 11.15 3.41 16.80; C100 12.01 3.93 15.28; H101 11.31 4.05 14.46; H102 12.53 4.87 15.47; H103 12.74 3.16 15.04; S104 8.29 4.01 18.26; C105 7.08 5.36 18.52; H106 6.49 5.08 19.39; H107 7.59 6.30 18.71; H108 6.43 5.46 17.65; S109 10.43 6.76 17.64; C110 11.27 6.21 19.16; H111 10.54 5.79 19.86; H112 11.72 7.10 19.60; H113 12.04 5.48 18.93"}, {"state": "CH₃SH", "formula": "CH₄S", "bonded_neighbours_Å": {"H1": "S2 1.34"}, "bader_charges_e": {"H1": -0.06, "S2": 0.02}}]}, "run_times": ["r²SCAN+rVV10 relaxation in our DFT code, with the learned potential PET-MAD choosing the steps, 12 runs (95 to 113 atoms): 63 to 352 s each on 16 vCPUs (AMD EPYC, AMD EPYC 9755, Intel Xeon, Intel Xeon Platinum 8259CL).", "r²SCAN+rVV10 single point in our DFT code, with a search for lower electronic states, 12 runs (95 to 113 atoms): 51 to 147 s each on 16 vCPUs (AMD EPYC, AMD EPYC 9755, Intel Xeon).", "search for low forms with the learned potential PET-MAD and D3(BJ), 8 runs (95 to 113 atoms): 1,716 to 6,068 s each on 16 vCPUs (AMD EPYC, Intel Xeon).", "rev-vdW-DF2 single point in our DFT code, with a search for lower electronic states, 3 runs (95 to 113 atoms): 82 to 92 s each on 16 vCPUs (AMD EPYC, AMD EPYC 9755).", "RPBE single point in our DFT code, with a search for lower electronic states, 3 runs (95 to 113 atoms): 34 to 60 s each on 16 vCPUs (AMD EPYC, AMD EPYC 9755).", "HSE06-D3(BJ) single point in our DFT code, with a search for lower electronic states (95 atoms): 17 s on one H200.", "ωB97M-V single point in our DFT code, with a search for lower electronic states (95 atoms): 24 s on one H200.", "HSE06-D3(BJ) single point in our DFT code, with a search for lower electronic states, 2 runs (107 to 113 atoms): 14 to 15 s each on one H100.", "ωB97M-V single point in our DFT code, with a search for lower electronic states, 2 runs (107 to 113 atoms): 28 s each on one H100.", "search for a molecule's low forms with the learned potential OrbMol-v2 (6 atoms): 11 s on 8 vCPUs (AMD EPYC).", "r²SCAN+rVV10 relaxation of a molecule in our DFT code, with the learned potential OrbMol-v2 choosing the steps (6 atoms): 18 s on 16 vCPUs (AMD EPYC).", "r²SCAN+rVV10 single point of a molecule in our DFT code, with a search for lower electronic states (6 atoms): 41 s on 8 vCPUs (AMD EPYC).", "rev-vdW-DF2 single point of a molecule in our DFT code, with a search for lower electronic states (6 atoms): 25 s on 8 vCPUs (AMD EPYC).", "RPBE single point of a molecule in our DFT code, with a search for lower electronic states (6 atoms): 13 s on 8 vCPUs (AMD EPYC).", "HSE06-D3(BJ) single point of a molecule in our DFT code, with a search for lower electronic states (6 atoms): 25 s on 8 vCPUs (AMD EPYC).", "ωB97M-V single point of a molecule in our DFT code, with a search for lower electronic states (6 atoms): 85 s on 8 vCPUs (AMD EPYC)."]}